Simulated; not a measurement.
{"formula": "Ga5P3Se3", "space_group": "Pmm2", "property": "second-order optical susceptibility", "method": {"name": "r²SCAN perturbation theory to third order, for the electrons at low frequency with the ions held", "program": "The DFT code, with our own scripts for the figures over directions", "known_error": "In our tests on CdTe, ZnGeP₂, GaAs and ZnO, whose gaps in r²SCAN are under 1.5 eV, the largest entries were 1.2, 1.2, 1.35 and 3.2 times those measured with infrared light (ZnO's by Zu et al., arXiv:2304.14532), and a smaller entry was far rougher."}, "notes": ["The response has local fields but no excitons, and keeps r²SCAN's own gap, which is about 1.1 eV on its k-mesh, though a mesh can miss the band edges.", "d is half of χ⁽²⁾, in Voigt's notation with x, y and z along a, b and c. Symmetry, and Kleinman's at low frequency, gives the entries that aren't listed, and all change sign in the inverted crystal.", "A powder's d is Kurtz and Perry's root mean square over orientations, which ignores phase matching. The largest d is a size, without its sign.", "A direction in square brackets is a lattice vector's."], "values": {"powder_d_pm_per_V": 37.1, "largest_d_with_pump_and_harmonic_polarised_alike_pm_per_V": 52.7, "light_polarised_for_that_d": "along [201]", "d_pm_per_V": {"d31": -43.9, "d32": 43.3, "d33": -9.95}, "refractive_indices_for_light_polarised": {"along a": 2.864, "along b": 2.862, "along c": 2.856}, "miller_ratio_pm_per_V": 0.1}, "structure": {"cell": {"a": 3.86, "b": 11.578, "c": 5.509}, "sites": [["Ga", "1a", 0, 0, 0], ["Ga", "2g", 0, 0.3365, 0.0084], ["Ga", "2h", 0.5, 0.1632, 0.4969], ["P", "1c", 0.5, 0, 0.7516], ["P", "2g", 0, 0.1667, 0.2493], ["Se", "1b", 0, 0.5, 0.2591], ["Se", "2h", 0.5, 0.3412, 0.7306]], "relaxed_in": "r²SCAN", "starting_structure": "a calculated one, made by putting other elements into a structure from the Materials Project or the Crystallography Open Database and relaxing it with the learned potential PET-OMat"}, "ground_state": {"method": "r²SCAN", "program": "dft", "energy_above_hull_meV_per_atom": 6, "magnetic_order": "none"}, "notes_on_the_results": {"notes": ["Miller's ratio is the powder's d over the cube of the mean linear susceptibility. The run bounds its own numerical error at 0.05 pm/V in an entry of d.", "The remaining notes are on the crystal's structure and ground state.", "At its size, the gap in r²SCAN is typically 20 to 40% too narrow, by our tests, and can be under half the real one."]}, "run_times": {"this_property": ["r²SCAN DFPT Raman tensors and χ⁽²⁾ with their ground state (11 atoms, 48 k-points, 700-point k-mesh for the density and further k-points of its own for the field's response): 6.5 min on 16 vCPUs (AMD EPYC)."]}}